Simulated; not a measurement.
{"formula": "SrVN2", "space_group": "P2_1/c", "property": "surface energy and band edges", "of": {"face": "(0 0 1)", "termination": "Sr, with N at 0.42 Å beneath it as cut"}, "method": {"name": "r²SCAN on a slab, with HSE06 for the band edges that are marked so", "program": "dft", "known_error": "In our tests on ten faces, ionisation energies were on average 0.4 eV off in HSE06 and 0.8 in r²SCAN, and up to 1.1 and 1.7 too low (MgO), and seven faces' affinities 0.3 and 0.4 eV off on average, and up to 0.9 and 1.2; the surface energy is untested."}, "notes": ["The band edges given are the crystal's own.", "The surface stress is rough: in our test on one face of a metal, it went from 0.8 to 1.9 N/m with the mesh and the thickness.", "The cut breaks 21.7 Sr–N (2.70 to 3.20 Å) and 4.3 V–N (1.82 Å) bonds per nm², besides 4.3 V–V (3.24 Å) contacts, for the two new faces together.", "The slab is bare and stoichiometric. A learned potential (PET-OMat) chose its cut and starting positions, from which r²SCAN relaxed it, with its middle held. A reconstruction may have been missed."], "caution": "Some of these results are doubtful; see the notes after them.", "values": {"surface_energy_J_per_m2": 1.3, "ionisation_energy_eV": 2.63, "electron_affinity_eV": 2.16, "ionisation_energy_hse06_eV": 2.83, "electron_affinity_hse06_eV": 1.37, "work_function_eV": 2.58, "gap_at_face_eV": 0.0, "tensile_surface_stress_averaged_over_directions_N_per_m": -0.1, "outer_atoms_move_out_from_slab_middle_A": {"Sr": -0.01}}, "structure": {"cell": {"a": 6.267, "b": 7.343, "c": 5.673, "beta": 113.61}, "sites": [["Sr", "4e", 0.1549, 0.0741, 0.3164], ["V", "4e", 0.38, 0.6438, 0.4295], ["N", "4e", 0.239, 0.7305, 0.1027], ["N", "4e", 0.2898, 0.0972, 0.9217]], "relaxed_in": "r²SCAN", "starting_structure": "a calculated one from the Alexandria database", "slab": {"atoms": 48, "thickness_A": 15.6, "surface_cell": {"a": 6.27, "b": 7.34, "gamma": 90.0}}}, "ground_state": {"method": "r²SCAN", "program": "dft", "energy_above_hull_meV_per_atom": 77, "magnetic_order": "none"}, "notes_on_the_results": {"notes": ["Those differ slightly, which adds to the error of any difference between the runs, and can by itself fail a check.", "The face has states of its own at the Fermi level. Moments or a larger reconstruction could open a gap and lower the energy.", "HSE06 was run on a mesh that is coarse for a slab with no gap, so its band edges are less sure.", "The remaining notes are on the crystal's structure and ground state.", "In r²SCAN, a gap as narrow as this crystal's is often half the real one, or less."]}, "run_times": {"this_property": ["The learned potential PET-OMat, first guess at the structure, which DFT may not use (16 atoms): 9 s on 4 vCPUs (AMD EPYC).", "The learned potential PET-OMat, screening and relaxations of candidate slabs, 3 runs (at most 128 atoms): from 2.3 min (1 face) to 11 min (13 faces) on 16 vCPUs (AMD EPYC), summing to 17 min.", "r²SCAN relaxation in a fixed cell, 9 runs (cell with vacuum): from 18 s (32 atoms, 35 k-points, 4 steps) to 6.6 min (80 atoms, 28 k-points, 7 steps) on 16 vCPUs, summing to 11 min.", "r²SCAN single point, 2 runs (80 k-points, cell with vacuum): 61 s (32 atoms) and 69 s (48 atoms) on 16 vCPUs.", "r²SCAN single point (32 atoms, 12 k-points, cell with vacuum): 1.8 min on 4 vCPUs (Intel Xeon).", "r²SCAN single point, 8 runs: from 14 s (48 atoms, 12 k-points, cell with vacuum) to 2.0 min (80 atoms, 60 k-points, cell with vacuum) on 16 vCPUs, summing to 7.3 min.", "r²SCAN single point (32 atoms, 12 k-points, cell with vacuum): 84 s on 4 vCPUs (Intel Xeon).", "HSE06 single point with band energies (16 atoms, 72 k-points, bands at 4 k-points): 25 s on 16 vCPUs (AMD EPYC).", "r²SCAN single point with band energies, 2 runs (16 atoms, bands at 1 k-point): 16 s (72 k-points) and 17 s (90 k-points) on 4 vCPUs (Intel Xeon).", "r²SCAN single point with band energies (48 atoms, 72 k-points, bands at 16 k-points, cell with vacuum): 89 s on 16 vCPUs (AMD EPYC).", "HSE06 single point (32 atoms, 12 k-points, cell with vacuum): 8.4 min on 16 vCPUs (AMD EPYC).", "HSE06 single point, 2 runs (12 k-points, cell with vacuum): 2.4 min (32 atoms) and 4.8 min (48 atoms) on 16 vCPUs (Intel Xeon).", "Together these used 15 vCPU-hours.", "These runs were for 3 cuts of its faces together."]}}